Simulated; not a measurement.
{"film": "amorphous In–Ga oxide (In:Ga = 1:2)", "defect": "one added H", "series": "Added H atoms in amorphous In–Ga oxide (In:Ga = 1:2), from site to site", "method": "Plane-wave PAW DFT in our DFT code, at the one k-point (¼, ¼, ¼) and at the film's own fixed lattice. r²SCAN found the structures, with the middle of a smooth cutoff at 330 eV in the searches and then at 540 eV. HSE06, DD-PBE0 and HISS are single points at those structures, at 510 eV. DD-PBE0 has 1/ε∞ = 0.284 of exact exchange, by the film's calculated ε∞, and HISS is a double range-separated hybrid. An even number of electrons was relaxed without spin, and then tested for a lower magnetic state in r²SCAN, but in the hybrids only at saddles with a narrow gap. \"HSE06, relaxed\" is no single point, but has each structure converged again in HSE06. At each charge DFT relaxed starting structures about the site, and for a full shell that stayed there a learned potential proposed more. The lowest form at the site was taken, which needn't be the lowest in the cell. Where hops were searched, it then settled, step by step, into any lower minimum that it reaches with its electrons kept, either over less than 0.2 eV or, if that minimum is no hop away, by a way no higher than its lowest hop. Values are for the settled form unless they say otherwise. H was searched throughout one sphere, of radius 3.5 Å about an O, so its forms lie at different places. At +1 it's a hydroxyl. At −1 it was searched as H⁻ on metal, and separately as a hydroxyl beside two electrons that metals trap within 4.2 Å of the H, and a level takes the lower of those in each method unless it says otherwise. That second search mostly began by drawing two metals together as the O between them made way. It had no learned potential, hops or settling, so how fast its form arises is unknown, and charge 0 wasn't started from it. A hop moves an O or H by over 1.5 Å to another site, or changes what an H is bonded to. It keeps any trapped electrons at every minimum and saddle on its way, and in r²SCAN has a barrier back of at least 0.15 eV. Its barrier is r²SCAN's highest saddle over the start, with no zero-point energy or correction for images. Where it has several, those within 0.1 eV of that one were tested too, and some lower ones, as where its prefactor is large. Its rate adds the waiting time over any of them that lengthens the wait by a quarter or more in some method. An untested one may still be the slowest. A rate is along that one way, and counts no time in any minimum but the start. A hop's end may fall further. A single hop may be undone, so these aren't the activation energies of diffusion. Climbing-image nudged elastic bands (NEBs) ran towards the likeliest neighbouring minima. A saddle was sought at each hump, and any that converged was relaxed down both sides, until saddles, or NEBs with no hump, joined the two ends, or a few rounds had run. The lowest hops found are given, with each sort of end in turn. Rates are from harmonic transition-state theory with quantum modes and no thermal expansion, times Skodje and Truhlar's tunnelling factor for a parabolic barrier. A prefactor is one saddle's rate divided by exp(−barrier/kT), so it includes the zero-point energy, which the barrier leaves out. Every method's rate has r²SCAN's prefactor, in which any other mode within 15 cm⁻¹ of zero counts as 15. The modes are the whole cell's, at the lower cutoff. Structures and charges are r²SCAN's. In, Ga and Zn count as bonded to O within 2.65, 2.35 and 2.5 Å, and to H within 2.45, 2.2 and 2.25. A bond to O is broken or made if it passes that by 0.15 Å on both sides. Coordinates are in Å from the O, the vacant site, the H or the middle of two H.", "film's_making": "The film is modelled by 8 cubic, periodic and stoichiometric cells of 180 atoms, with no surface and no hydrogen of their own. A learned potential cooled each from a melt, at 10 K/ps from 1,900 to 700 K, at no pressure. r²SCAN relaxed the cells to zero pressure, though a cube keeps a shear stress of about 1 GPa, and aged them: it put a vacancy (neutral, and +2) or a proton at each O, or a hydride beside each metal atom, relaxed, undid that and relaxed again, and kept any form that was over 0.04 eV lower with no O–O or metal–metal bond. A wider search can still find lower ones. A sputtered or ALD film isn't made so, and its structure may differ.", "known_errors": "At 34 sites r²SCAN's search was repeated with twice the effort and another seed. Of their 50 lowest barriers, 37 stayed within 0.05 eV. The rest moved by a median of 24%, and three several-fold, mostly as the defect began in another form. At the full cutoff and with opposite finite differences, 12 hops' r²SCAN prefactors moved by 0.08 of a decade (root mean square; 20%), but the harmonic approximation itself wasn't tested. Converged again in cells eight times as large, in r²SCAN at the lower cutoff, 61 barriers moved by 0.10 eV (root mean square; 12% of their mean), and most where the defect rearranges the film widely. Nine more had saddles whose filled level lay over r²SCAN's conduction edge or within 0.3 eV of it, and at least four of those ionised. Even with their electrons kept at the defect, the nine fell by 25% on average (17% in HSE06 at those structures), and two by over 75%. At the same structures, 31 r²SCAN barriers differed in VASP by 0.05 eV (root mean square; 6%). Against the RPA at the same structures, 36 barriers of defects with H were on average 12% lower in r²SCAN, and 7 to 8% in HSE06 and DD-PBE0, while HISS's scattered by 12%. For 24 of bare vacancies, the root mean square difference was 5% in HSE06 and DD-PBE0, 10% in r²SCAN and 14% in HISS. ", "lab_check": "We found no measurement of single hops in a film, or of H⁻'s, so only H⁺'s long-range diffusion was tested. For H⁺ in crystalline In₂O₃, HSE06's diffusivity at 450 °C was 6 times the measured one, within our bar of 30 times, but its activation energy was 44% (0.21 eV) too high, which misses our bar of 25%. In amorphous InGaZnO₄, HSE06's diffusivity (a geometric mean of eight cells) was off from four measured ones by a factor of 12 (from the logarithms' root mean square), within the bar of 30, being about 12 times too low at 100 °C and 19 times too high at 400. Its activation energy was 54% (0.44 eV) over the slope through those four, which misses the bar of 25%, and the other methods' were 46 to 68% over. The search was widened after the first comparison, in which HSE06 had a factor of 14 and 61%. The four are from one study, by way of a later paper's figure, of films rich in H whose ratio we took to be 1:1:1, and don't lie on one line: deuterium's slope up to 200 °C is 0.89 eV, and H's from 300 °C is 1.29. In crystalline ZnO, where we set no bar as measured slopes disagree, HSE06's diffusivity at 300 °C was about 85 times two measured ones, which traps may lower. Models of films' anneals and transistors' drift that were built on like calculations have missed their tests against measurements.", "cell": {"atoms": "In24 Ga48 O108", "side_Å": 13.02, "film's_density_g/cm³": 5.82}, "site": "cell 1, site 165, an O that was chosen at random, apart from its cell's others", "charges": [{"charge": "+1", "start": {"hydrogen_is": "a hydroxyl", "hydrogen": [{"nearest_O_Å": 0.995, "next_O_Å": 1.59, "between_those_O_Å": 2.58, "nearest_O's_metals": "Ga at 1.89 Å (5 O), In at 2.22 Å (6 O)", "Bader_charge_e": 0.62}]}, "search": "19 relaxations at neighbouring places, 43 NEBs and 47 saddles", "hops": [{"hop": "the proton moves to another O", "saddles_on_the_way": 5, "H_moves_Å": [1.18], "film's_change": {"furthest_move": "O by 1.01 Å", "move_over_0.5_Å": "4 O and 3 Ga", "bonds_broken": "1 In–O and 6 Ga–O", "bonds_made": "5 Ga–O"}, "saddle": {"its_unstable_mode_moves_most": "H", "hydrogen": [{"nearest_O_Å": 1.195, "next_O_Å": 1.25, "between_those_O_Å": 2.42, "nearest_O's_metals": "Ga at 2.10 Å (5 O), In at 2.11 Å (6 O), In at 2.15 Å (5 O)", "Bader_charge_e": 0.62}], "atoms_within_3.5_Å_of_the_moving_H_xyz": "H 0.00 0.00 0.00; O -0.86 0.80 0.20; O 0.59 -1.04 -0.38; In -2.06 -0.94 -0.20; O 1.90 1.61 -0.06; Ga 0.51 -1.32 -2.23; In -0.04 2.71 -0.15; O -1.72 -0.88 1.93; O 1.51 -0.92 2.12; Ga -1.42 0.96 2.22; Ga 1.22 -2.40 0.83; Ga 2.38 0.56 1.40; O -1.32 -1.45 -2.27; O -0.39 2.56 2.18; O 1.16 -0.01 -3.27; In 2.43 1.25 -2.17", "imaginary_wavenumber_cm⁻¹": 818}, "end": {"hydrogen_is": "a hydroxyl", "hydrogen": [{"nearest_O_Å": 0.986, "next_O_Å": 1.73, "between_those_O_Å": 2.59, "nearest_O's_metals": "In at 2.06 Å (6 O), In at 2.12 Å (6 O)", "Bader_charge_e": 0.6}]}, "end_over_the_start_eV": {"r²SCAN": 0.62, "HSE06": 0.74, "DD-PBE0": 0.79, "HISS": 0.98, "HSE06, relaxed": 0.74}, "barrier_eV": {"r²SCAN": 0.78, "HSE06": 0.88, "DD-PBE0": 0.92, "HISS": 1.1, "HSE06, relaxed": 0.88}, "barrier's_range_across_methods": {"eV": 0.31, "percent_of_their_mean": 34}, "zero-point_change_eV": -0.16, "other_saddles_that_slow_it": [{"over_r²SCAN's_highest_eV": {"r²SCAN": -0.05, "HSE06": -0.04, "DD-PBE0": -0.04, "HISS": -0.08}, "imaginary_wavenumber_cm⁻¹": 54, "zero-point_change_eV": -0.06, "prefactor_THz": {"100 °C": 110.0, "250 °C": 96.0, "400 °C": 89.0}}, {"over_r²SCAN's_highest_eV": {"r²SCAN": -0.06, "HSE06": -0.04, "DD-PBE0": -0.05, "HISS": -0.08}, "imaginary_wavenumber_cm⁻¹": 76, "zero-point_change_eV": -0.06, "prefactor_THz": {"100 °C": 69.0, "250 °C": 55.0, "400 °C": 49.0}}], "rates": {"100 °C": {"prefactor_THz": 2700.0, "log10_of_the_rate_per_second": {"r²SCAN": 3.7, "HSE06": 2.3, "DD-PBE0": 1.9, "HISS": -0.2, "HSE06, relaxed": 2.2}, "range_in_decades": 3.9, "H's_rate_over_D's": 1.2}, "250 °C": {"prefactor_THz": 900.0, "log10_of_the_rate_per_second": {"r²SCAN": 6.4, "HSE06": 5.4, "DD-PBE0": 5.1, "HISS": 3.7, "HSE06, relaxed": 5.4}, "range_in_decades": 2.8, "H's_rate_over_D's": 1.2}, "400 °C": {"prefactor_THz": 520.0, "log10_of_the_rate_per_second": {"r²SCAN": 8.0, "HSE06": 7.2, "DD-PBE0": 6.9, "HISS": 5.8, "HSE06, relaxed": 7.1}, "range_in_decades": 2.2, "H's_rate_over_D's": 1.1}}, "notes": ["Its rates, and H's over D's (in r²SCAN), count the other saddles given too, while the barrier and the prefactor beside them are those of r²SCAN's highest alone. A height over it is from single points at both saddles, as the search left them, with spin tested only at a narrow gap. Relaxed HSE06 takes HSE06's."]}, {"hop": "the proton moves to another O", "saddles_on_the_way": 3, "H_moves_Å": [1.92], "film's_change": {"furthest_move": "Ga by 0.99 Å", "move_over_0.5_Å": "2 Ga and 5 O", "bonds_broken": "4 Ga–O", "bonds_made": "5 Ga–O"}, "saddle": {"its_unstable_mode_moves_most": "H", "hydrogen": [{"nearest_O_Å": 1.041, "next_O_Å": 1.5, "between_those_O_Å": 2.48, "nearest_O's_metals": "Ga at 1.94 Å (4 O), Ga at 1.97 Å (4 O), In at 2.53 Å (6 O)", "Bader_charge_e": 0.64}], "atoms_within_3.5_Å_of_the_moving_H_xyz": "H 0.00 0.00 0.00; O -0.21 -0.58 -0.84; O 0.55 0.20 1.39; Ga 0.55 -2.15 0.01; Ga 1.71 1.50 0.85; O 1.13 2.38 -0.68; O -2.41 -0.05 1.35; In -2.69 -0.09 -0.77; Ga -0.19 -0.56 -2.81; O -2.17 1.95 -0.40; O 2.30 -2.05 -0.55; O -0.47 -2.77 1.44; Ga -2.22 1.81 1.62; In 0.00 0.30 3.44", "imaginary_wavenumber_cm⁻¹": 65}, "end": {"hydrogen_is": "a hydroxyl", "hydrogen": [{"nearest_O_Å": 0.975, "next_O_Å": 2.06, "between_those_O_Å": 2.87, "nearest_O's_metals": "Ga at 1.89 Å (4 O), In at 2.19 Å (5 O)", "Bader_charge_e": 0.62}]}, "end_over_the_start_eV": {"r²SCAN": 0.42, "HSE06": 0.49, "DD-PBE0": 0.51, "HISS": 0.67, "HSE06, relaxed": 0.48}, "barrier_eV": {"r²SCAN": 0.9, "HSE06": 0.97, "DD-PBE0": 1.01, "HISS": 1.19, "HSE06, relaxed": 0.97}, "barrier's_range_across_methods": {"eV": 0.29, "percent_of_their_mean": 29}, "zero-point_change_eV": -0.1, "rates": {"100 °C": {"prefactor_THz": 410.0, "log10_of_the_rate_per_second": {"r²SCAN": 2.4, "HSE06": 1.5, "DD-PBE0": 1.0, "HISS": -1.5, "HSE06, relaxed": 1.5}, "range_in_decades": 4.0, "H's_rate_over_D's": 1.5}, "250 °C": {"prefactor_THz": 230.0, "log10_of_the_rate_per_second": {"r²SCAN": 5.7, "HSE06": 5.0, "DD-PBE0": 4.6, "HISS": 2.9, "HSE06, relaxed": 5.0}, "range_in_decades": 2.8, "H's_rate_over_D's": 1.3}, "400 °C": {"prefactor_THz": 170.0, "log10_of_the_rate_per_second": {"r²SCAN": 7.5, "HSE06": 6.9, "DD-PBE0": 6.7, "HISS": 5.3, "HSE06, relaxed": 7.0}, "range_in_decades": 2.2, "H's_rate_over_D's": 1.2}}}, {"hop": "the proton moves to another O", "saddles_on_the_way": 4, "at_the_highest": "H turns on its O", "H_moves_Å": [3.33], "film's_change": {"furthest_move": "O by 0.92 Å", "move_over_0.5_Å": "4 O and 2 Ga", "bonds_broken": "1 In–O and 4 Ga–O", "bonds_made": "2 In–O and 5 Ga–O"}, "saddle": {"its_unstable_mode_moves_most": "H", "hydrogen": [{"nearest_O_Å": 0.966, "next_O_Å": 2.24, "between_those_O_Å": 3.08, "nearest_O's_metals": "Ga at 1.95 Å (4 O), Ga at 1.99 Å (5 O)", "Bader_charge_e": 0.55}], "atoms_within_3.5_Å_of_the_moving_H_xyz": "H 0.00 0.00 0.00; O 0.90 0.15 -0.32; Ga 1.57 -1.17 1.01; O -1.85 -1.24 -0.28; In -2.08 0.81 -0.25; Ga 0.75 0.04 -2.25; O -1.06 0.19 -2.22; O -1.51 0.62 1.93; O 0.70 -2.58 -0.15; O 1.70 0.38 2.22; O -1.38 2.68 0.27; O 0.62 -2.19 2.31; Ga -1.80 -1.84 -2.09; O 2.00 -1.29 -2.47; Ga -0.52 -3.22 1.19; O 1.97 2.86 0.06; Ga 2.50 1.91 1.54", "imaginary_wavenumber_cm⁻¹": 446}, "end": {"hydrogen_is": "a hydroxyl", "hydrogen": [{"nearest_O_Å": 1.01, "next_O_Å": 1.56, "between_those_O_Å": 2.57, "nearest_O's_metals": "Ga at 1.99 Å (6 O), Ga at 2.03 Å (5 O), In at 2.11 Å (6 O)", "Bader_charge_e": 0.62}]}, "end_over_the_start_eV": {"r²SCAN": 0.6, "HSE06": 0.63, "DD-PBE0": 0.66, "HISS": 0.81, "HSE06, relaxed": 0.63}, "barrier_eV": {"r²SCAN": 1.28, "HSE06": 1.33, "DD-PBE0": 1.36, "HISS": 1.52, "HSE06, relaxed": 1.33}, "barrier's_range_across_methods": {"eV": 0.25, "percent_of_their_mean": 18}, "zero-point_change_eV": -0.06, "other_saddles_that_slow_it": [{"over_r²SCAN's_highest_eV": {"r²SCAN": -0.11, "HSE06": -0.15, "DD-PBE0": -0.15, "HISS": -0.21}, "imaginary_wavenumber_cm⁻¹": 833, "zero-point_change_eV": -0.13, "prefactor_THz": {"100 °C": 2600.0, "250 °C": 870.0, "400 °C": 510.0}}], "rates": {"100 °C": {"prefactor_THz": 1400.0, "log10_of_the_rate_per_second": {"r²SCAN": -2.1, "HSE06": -2.9, "DD-PBE0": -3.3, "HISS": -5.5, "HSE06, relaxed": -2.8}, "range_in_decades": 3.3, "H's_rate_over_D's": 1.4}, "250 °C": {"prefactor_THz": 1300.0, "log10_of_the_rate_per_second": {"r²SCAN": 2.7, "HSE06": 2.2, "DD-PBE0": 1.9, "HISS": 0.4, "HSE06, relaxed": 2.3}, "range_in_decades": 2.3, "H's_rate_over_D's": 1.4}, "400 °C": {"prefactor_THz": 1300.0, "log10_of_the_rate_per_second": {"r²SCAN": 5.4, "HSE06": 5.0, "DD-PBE0": 4.8, "HISS": 3.7, "HSE06, relaxed": 5.1}, "range_in_decades": 1.7, "H's_rate_over_D's": 1.5}}, "notes": ["Its prefactor is unusually large, as the modes are much softer at the saddle. The harmonic rate may be too high.", "Its rates, and H's over D's (in r²SCAN), count the other saddle given too, while the barrier and the prefactor beside them are those of r²SCAN's highest alone. A height over it is from single points at both saddles, as the search left them, with spin tested only at a narrow gap. Relaxed HSE06 takes HSE06's."]}]}, {"charge": "−1", "start": {"hydrogen_is": "H on metal", "hydrogen": [{"nearest_O_Å": 2.355, "its_metals": "Ga at 1.55 Å (4 O)", "Bader_charge_e": -0.42}]}, "search": "22 relaxations at neighbouring places, 14 NEBs and 22 saddles", "ionising": "It can give electrons to the conduction band, as it becomes a hydroxyl. In r²SCAN the lowest such way found has its top 1.03 eV over the start. That is only an upper bound, and has no rate, since the band lies well over its true edge at this k-point.", "hops": [{"hop": "H moves among the metals", "saddles_on_the_way": 2, "H_moves_Å": [2.38], "film's_change": {"furthest_move": "O by 1.46 Å", "move_over_0.5_Å": "4 O and 1 Ga", "bonds_broken": "2 In–O and 2 Ga–O", "bonds_made": "3 Ga–O"}, "saddle": {"its_unstable_mode_moves_most": "O", "hydrogen": [{"nearest_O_Å": 2.32, "its_metals": "Ga at 1.54 Å (3 O)", "Bader_charge_e": -0.39}], "moving_O's_metals": "Ga at 1.81 Å (5 O), Ga at 1.84 Å (5 O), In at 2.65 Å (5 O)", "atoms_within_3.5_Å_of_the_moving_O_xyz": "O 0.00 0.00 0.00; Ga -0.19 -0.81 1.61; Ga 0.60 0.66 -1.61; O 0.98 2.28 -0.48; H -0.66 -2.45 -0.26; In 0.12 2.23 1.42; O -0.97 0.77 2.34; Ga -1.46 -1.78 -1.39; O -0.11 -0.99 -2.56; O -2.21 2.18 -0.49; O 1.25 -0.59 2.85; O 0.98 -2.77 1.35; O -1.45 -2.06 2.05; O 2.37 0.33 -2.40; O -0.17 1.87 -2.85", "imaginary_wavenumber_cm⁻¹": 108}, "end": {"hydrogen_is": "H on metal", "hydrogen": [{"nearest_O_Å": 2.386, "its_metals": "Ga at 1.68 Å (4 O), In at 2.10 Å (4 O)", "Bader_charge_e": -0.47}]}, "end_over_the_start_eV": {"r²SCAN": 0.28, "HSE06": 0.28, "DD-PBE0": 0.31, "HISS": 0.41, "HSE06, relaxed": 0.29}, "barrier_eV": {"r²SCAN": 0.65, "HSE06": 0.63, "DD-PBE0": 0.63, "HISS": 0.64, "HSE06, relaxed": 0.64}, "barrier's_range_across_methods": {"eV": 0.02, "percent_of_their_mean": 3}, "zero-point_change_eV": -0.01, "rates": {"100 °C": {"prefactor_THz": 4.5, "log10_of_the_rate_per_second": {"r²SCAN": 3.9, "HSE06": 4.2, "DD-PBE0": 4.1, "HISS": 4.0, "HSE06, relaxed": 4.0}, "range_in_decades": 0.3, "H's_rate_over_D's": 1.0}, "250 °C": {"prefactor_THz": 4.5, "log10_of_the_rate_per_second": {"r²SCAN": 6.4, "HSE06": 6.6, "DD-PBE0": 6.6, "HISS": 6.5, "HSE06, relaxed": 6.5}, "range_in_decades": 0.2, "H's_rate_over_D's": 1.0}, "400 °C": {"prefactor_THz": 4.5, "log10_of_the_rate_per_second": {"r²SCAN": 7.8, "HSE06": 7.9, "DD-PBE0": 7.9, "HISS": 7.9, "HSE06, relaxed": 7.9}, "range_in_decades": 0.1, "H's_rate_over_D's": 1.0}}}, {"hop": "from H on metal to a hydroxyl", "saddles_on_the_way": 1, "H_moves_Å": [2.52], "film's_change": {"furthest_move": "Ga by 0.89 Å", "move_over_0.5_Å": "1 Ga and 4 O", "bonds_broken": "4 Ga–O", "bonds_made": "1 Ga–O"}, "saddle": {"its_unstable_mode_moves_most": "H", "hydrogen": [{"nearest_O_Å": 1.463, "its_metals": "Ga at 1.62 Å (3 O)", "Bader_charge_e": 0.08}], "atoms_within_3.5_Å_of_the_moving_H_xyz": "H 0.00 0.00 0.00; O -0.32 -0.96 -1.06; Ga -0.12 1.19 -1.08; O -2.39 0.47 -0.36; O -0.16 0.36 2.47; O 1.26 0.77 -2.31; In 1.48 -1.42 -1.90; Ga 1.16 1.60 2.11; O 2.27 -0.30 1.83; Ga 0.67 -1.28 2.67; O 0.71 -2.66 1.43; O -2.06 -2.22 0.69; In -2.33 -1.63 -1.26; O 1.97 2.62 0.81; O -1.23 2.37 -2.14", "imaginary_wavenumber_cm⁻¹": 1376}, "end": {"hydrogen_is": "a hydroxyl", "hydrogen": [{"nearest_O_Å": 0.979, "next_O_Å": 1.82, "between_those_O_Å": 2.63, "nearest_O's_metals": "Ga at 1.98 Å (3 O), In at 2.13 Å (5 O)", "Bader_charge_e": 0.63}], "trapped_electrons": {"of_the_highest_filled_level": "Ga with 3 O has 28% (and gains 0.87 e), Ga with 4 O has 11% (and gains 0.34 e)", "closest_of_those_metals": "Ga–Ga at 2.48 Å, against 2.90 in the perfect film"}}, "end_over_the_start_eV": {"r²SCAN": 0.18, "HSE06": 0.17, "DD-PBE0": 0.19, "HISS": 0.26, "HSE06, relaxed": 0.16}, "barrier_eV": {"r²SCAN": 2.15, "HSE06": 2.26, "DD-PBE0": 2.32, "HISS": 2.53, "HSE06, relaxed": 2.26}, "barrier's_range_across_methods": {"eV": 0.38, "percent_of_their_mean": 16}, "zero-point_change_eV": -0.08, "rates": {"100 °C": {"prefactor_THz": 2600.0, "log10_of_the_rate_per_second": {"HSE06": -15.1, "DD-PBE0": -16.0, "HISS": -18.7, "HSE06, relaxed": -15.2}, "range_in_decades": 3.6, "H's_rate_over_D's": 4.9}, "250 °C": {"prefactor_THz": 680.0, "log10_of_the_rate_per_second": {"HSE06": -7.0, "DD-PBE0": -7.6, "HISS": -9.5, "HSE06, relaxed": -7.0}, "range_in_decades": 2.5, "H's_rate_over_D's": 2.3}, "400 °C": {"prefactor_THz": 430.0, "log10_of_the_rate_per_second": {"HSE06": -2.3, "DD-PBE0": -2.8, "HISS": -4.3, "HSE06, relaxed": -2.3}, "range_in_decades": 2.0, "H's_rate_over_D's": 1.9}}, "notes": ["At the saddle, in r²SCAN, the highest filled level lies over the conduction edge or within 0.3 eV of it, so in a larger cell the band may take its electrons."]}]}], "note_on_the_runs": "A run of rough relaxations has up to four, with the time of all and the steps of the longest.", "run_times": ["rough r²SCAN relaxations of a search, in our DFT code, 12 runs (181 atoms): 240 to 2,014 s each on 4 vCPUs (AMD EPYC, Intel Xeon).", "rough r²SCAN bands, with their saddles and descents, in our DFT code, 46 runs (181 atoms): 245 to 5,684 s each on 8 vCPUs (AMD EPYC, Intel Xeon).", "rough r²SCAN bands, with their saddles and descents, in our DFT code, 11 runs (181 atoms): 533 to 3,148 s each on 4 vCPUs (AMD EPYC, Intel Xeon).", "r²SCAN saddle search and single point, in our DFT code, 6 runs (181 atoms): 282 to 770 s each on 8 vCPUs (AMD EPYC, Intel Xeon).", "single points in HSE06, DD-PBE0, HISS, with the search for lower states, in our DFT code, 2 runs (181 atoms): 42 to 78 s each on one H100.", "HSE06 saddle search and single point, in our DFT code (181 atoms): 33 s on one H100.", "r²SCAN relaxation and single point, in our DFT code, 5 runs (181 atoms): 209 to 322 s each on 8 vCPUs (AMD EPYC, Intel Xeon).", "HSE06 relaxation and single point, in our DFT code, 3 runs (181 atoms): 25 to 26 s each on one H100.", "the whole cell's rough r²SCAN force constants, by finite differences, in our DFT code, 6 runs (181 atoms): 14,016 to 29,224 s each on 4 vCPUs (AMD EPYC, Intel Xeon).", "the whole cell's rough r²SCAN force constants, by finite differences, in our DFT code, 4 runs (181 atoms): 207 to 272 s each on one H100.", "single points in HSE06, DD-PBE0, HISS, with the search for lower states, in our DFT code, 8 runs (181 atoms): 682 to 3,101 s each on 16 vCPUs (AMD EPYC, Intel Xeon).", "HSE06 saddle search and single point, in our DFT code, 4 runs (181 atoms): 649 to 913 s each on 16 vCPUs (AMD EPYC).", "HSE06 relaxation and single point, in our DFT code, 2 runs (181 atoms): 1,028 to 1,046 s each on 16 vCPUs (Intel Xeon).", "single points in r²SCAN, HSE06, DD-PBE0, HISS, with the search for lower states, in our DFT code, 5 runs (181 atoms): 44 to 67 s each on one H100."]}